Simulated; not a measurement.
{"material": "amorphous SiO₂/largely crystalline HfO₂ with an oxide layer of 75% Sm and 25% Ta", "family": "dipole layers between amorphous silica and largely crystalline hafnia", "design": {"dopant": "Sm", "codopant": "Ta", "share": 25}, "added_cations_1e14_per_cm2": {"Sm": 5.44, "Ta": 1.81}, "method": "Learned potentials made this structure. NEP89 quenched the two films, and PET-MAD relaxed them, and then, with every mass set to 25 u, melted the middle of the stack at 5000 K, held it at 3200 K for 4.5 ps, cooled it to 1400 K in 9 ps and then to 100 K, and relaxed it. r²SCAN in our DFT code at 500 eV (PAW, Γ point, dipole correction) then relaxed it for up to 12 steps, towards 0.12 eV/Å. Atoms tagged 0 stayed where the potentials put them, and those tagged 2 moved as one body. The undoped stacks' and crystalline oxides' values were calculated beforehand in our DFT code, with the same PAW files. A threshold shift is the vacuum step of a blank, which is the same stack with a layer of HfO₂, less this stack's. The learned potential is poor for open 4f shells, so it melted Y in place of Sm, and only the DFT relaxation tells the two apart. There Sm is trivalent, with its 4f electrons held in the core, so their levels are left out of the gap.", "check_against_measurements": "This method missed its check: for six elements, differences between mean shifts were 0.32 V off, where 0.25 was allowed and predicting no change gives 0.44. That supports a large change's direction, and not its size. The other quantities are unchecked. No measured shift was compared for Sm.", "limits": "There is no silicon channel, gate metal or fixed charge, and the layer was put at the interface by hand. The potentials have no explicit long-range electrostatics. PET-MAD's energies favour large dipoles more than r²SCAN's do, so it probably exaggerates differences between layers. The slab's free faces can set its gap. The melt's height is fixed by an assumed volume for each oxide, which the added thickness mostly repeats.", "note": "This is one small glass. Its step scatters from glass to glass by 0.6 to 1.2 V, depending on the layer, so only the mean of many is a prediction. A state's shares are as our DFT code divides it among the atoms, and another division would give other shares.", "caution": "Some of these results are doubtful; see the notes after them.", "zero_of_the_shifts": "The blank only adds HfO₂ to HfO₂, which should shift nothing, yet its vacuum step lies 0.26 ± 0.05 V from that of the stack with no layer, for an unknown cause. So the zero of these shifts is unsure by about that much, and those from the blank were mostly more negative than the measured ones.", "threshold_shift_of_all_cells_V": {"mean": -0.351, "standard_error": 0.07, "cells": 128, "mean_from_the_stack_with_no_layer": -0.087}, "r2SCAN": {"vacuum_step_hafnia_less_silica_eV": -1.169, "slab_gap_eV": 4.167, "highest_filled_state_shares": {"Si": 0.0, "O": 0.95, "Hf": 0.04, "Ta": 0.0, "Sm": 0.0}, "lowest_empty_state_shares": {"Si": 0.02, "O": 0.43, "Hf": 0.1, "Ta": 0.41, "Sm": 0.04}, "threshold_shift_V": -0.973, "largest_force_left_eV_per_angstrom": 0.232, "dopants": {"Sm": {"effective_coordination_number": 5.31, "oxygen_bond_angstrom": 2.343, "share_of_its_oxygens_on_Si": 0.52, "share_of_its_oxygens_on_Hf": 0.56}, "Ta": {"effective_coordination_number": 4.18, "oxygen_bond_angstrom": 1.872, "share_of_its_oxygens_on_Si": 0.67, "share_of_its_oxygens_on_Hf": 0.22}}, "Si_O_Si_bridges": 39, "oxygens_on_one_Si": 18, "O_O_bonds": 0}, "structure_from_the_learned_potentials": {"cell_angstrom": [10.5, 10.5, 30.0], "elements": "Si Si O O O Si O Si Si O O Si O O Si O O O O O O Si O O Si Si Si Si O O O Si O O O O Si O Si O O O O O Si O O O Si O O Si O Si O O Si O O O Si O Si O O O O O Si O Si O Hf O Hf O O O O O O O O O Hf Hf Hf Hf O O O O O O O Hf Hf Hf O O O O O Hf Hf O O O O Hf O Hf O O O Hf O Hf Hf O Hf O O Hf O O O O Hf Hf Hf O Hf O O O O O Hf O Hf O O O O Ta O Sm O O O O O Sm Sm Sm O O O O O O Ta Sm O Sm", "tags": "1101001110111000010010110100001001100010000000110111110001011111001110111111111111212121212221121122212222212222121221221212122121211121211112221111111111111111111111", "positions_angstrom": [[3.517, 10.388, 15.73], [5.705, 7.527, 9.755], [6.332, 1.3, 5.453], [3.03, 3.509, 14.065], [5.314, 8.679, 8.66], [4.929, 1.329, 6.307], [5.899, 2.177, 11.193], [8.457, 4.799, 10.598], [9.94, 2.62, 14.243], [9.841, 3.925, 7.18], [7.13, 4.583, 11.548], [7.822, 8.355, 16.035], [1.848, 3.514, 11.56], [1.359, 10.039, 5.7], [8.41, 9.022, 7.647], [3.289, 8.158, 5.88], [5.456, 6.79, 6.676], [8.761, 6.471, 10.503], [3.045, 9.826, 7.893], [9.927, 9.384, 7.218], [4.479, 6.616, 10.281], [8.284, 3.799, 7.642], [4.456, 4.077, 12.015], [9.001, 6.9, 13.786], [10.483, 0.13, 6.345], [9.16, 8.516, 13.475], [7.74, 1.018, 6.227], [6.879, 6.454, 7.371], [4.402, 2.863, 6.387], [0.426, 1.409, 7.215], [0.336, 1.378, 11.297], [3.821, 6.833, 6.659], [3.861, 0.31, 5.616], [6.36, 3.19, 13.686], [9.526, 4.271, 14.115], [8.003, 7.577, 7.042], [0.567, 2.962, 7.606], [3.082, 6.84, 8.137], [0.47, 2.903, 10.835], [7.867, 2.301, 7.214], [8.279, 9.181, 9.239], [9.19, 0.723, 5.474], [6.716, 6.516, 8.99], [3.444, 5.372, 6.032], [4.472, 10.071, 8.666], [1.948, 3.514, 7.032], [10.481, 2.605, 15.859], [4.403, 0.075, 10.225], [2.856, 9.693, 6.262], [2.854, 9.565, 14.522], [9.754, 3.994, 11.2], [3.436, 5.807, 9.302], [6.611, 8.08, 10.952], [6.016, 3.531, 12.118], [8.104, 3.951, 9.234], [0.556, 2.949, 9.224], [3.469, 4.04, 6.982], [0.549, 5.994, 12.674], [7.447, 10.14, 7.009], [2.583, 1.221, 15.999], [3.153, 3.184, 12.439], [3.479, 1.558, 12.203], [10.185, 5.811, 14.038], [1.686, 8.618, 11.469], [3.98, 4.497, 8.487], [5.157, 0.792, 7.84], [2.148, 5.743, 10.25], [4.376, 6.795, 15.928], [4.919, 0.903, 11.551], [7.414, 4.981, 6.946], [8.211, 8.075, 10.577], [8.88, 8.768, 11.882], [7.647, 6.617, 20.446], [0.93, 2.185, 13.76], [7.799, 1.422, 20.485], [7.6, 2.699, 18.892], [2.173, 5.5, 20.658], [7.538, 6.723, 16.009], [9.277, 8.036, 20.862], [6.412, 8.836, 16.704], [0.442, 2.992, 18.765], [9.335, 2.681, 20.94], [2.356, 9.584, 24.538], [9.849, 0.74, 18.399], [2.354, 2.9, 23.013], [2.004, 4.297, 18.985], [5.854, 8.149, 23.018], [9.155, 9.369, 19.101], [4.104, 6.746, 22.533], [5.818, 2.383, 20.841], [9.356, 9.58, 24.543], [7.604, 9.268, 22.726], [2.354, 1.524, 24.485], [0.631, 8.486, 18.999], [4.608, 2.028, 18.587], [4.106, 0.235, 24.11], [2.74, 9.064, 19.116], [9.152, 2.503, 17.534], [2.355, 6.774, 24.488], [0.605, 9.267, 22.723], [0.608, 6.747, 22.532], [7.339, 10.385, 19.198], [0.604, 4.018, 22.72], [5.855, 2.901, 23.013], [7.606, 0.233, 24.111], [2.352, 4.332, 24.539], [7.603, 6.748, 22.532], [2.546, 7.976, 20.812], [4.104, 1.496, 22.529], [7.605, 5.484, 24.112], [0.607, 1.496, 22.527], [9.355, 2.9, 23.012], [3.994, 4.65, 19.186], [5.856, 4.329, 24.542], [9.133, 8.651, 16.946], [4.104, 5.484, 24.114], [7.606, 1.496, 22.528], [5.779, 3.695, 18.973], [0.606, 5.483, 24.111], [9.355, 6.771, 24.486], [0.426, 1.532, 20.227], [4.105, 4.018, 22.725], [5.841, 7.665, 20.966], [9.355, 8.15, 23.017], [8.899, 4.434, 16.982], [4.108, 9.27, 22.722], [9.355, 1.52, 24.481], [9.445, 0.132, 20.726], [2.356, 8.15, 23.016], [3.896, 1.383, 20.382], [0.606, 0.235, 24.109], [6.156, 5.223, 20.261], [4.227, 6.352, 20.464], [9.439, 5.745, 19.813], [5.854, 9.578, 24.547], [2.068, 0.314, 19.862], [9.356, 4.33, 24.54], [2.311, 2.699, 20.723], [5.671, 6.89, 17.298], [6.058, 4.847, 17.309], [0.613, 6.818, 20.327], [5.856, 1.518, 24.48], [7.606, 4.018, 22.723], [5.852, 6.769, 24.488], [4.244, 7.423, 18.732], [1.962, 2.854, 15.499], [7.98, 9.107, 14.539], [1.317, 0.035, 12.634], [3.372, 9.517, 17.13], [7.658, 7.456, 18.673], [0.552, 6.192, 15.347], [0.077, 9.154, 13.803], [3.116, 6.811, 13.189], [5.609, 0.08, 17.867], [7.281, 4.316, 15.525], [2.552, 7.428, 15.162], [5.025, 0.471, 15.677], [8.816, 1.652, 13.76], [4.452, 10.086, 19.686], [7.607, 2.175, 16.204], [1.106, 5.978, 18.406], [2.346, 3.954, 16.899], [1.951, 6.854, 11.802], [9.594, 6.339, 17.524], [5.652, 0.1, 12.698], [6.827, 0.956, 14.302]]}, "structure_after_r2SCAN": {"cell_angstrom": [10.5, 10.5, 30.0], "elements": "Si Si O O O Si O Si Si O O Si O O Si O O O O O O Si O O Si Si Si Si O O O Si O O O O Si O Si O O O O O Si O O O Si O O Si O Si O O Si O O O Si O Si O O O O O Si O Si O Hf O Hf O O O O O O O O O Hf Hf Hf Hf O O O O O O O Hf Hf Hf O O O O O Hf Hf O O O O Hf O Hf O O O Hf O Hf Hf O Hf O O Hf O O O O Hf Hf Hf O Hf O O O O O Hf O Hf O O O O Ta O Sm O O O O O Sm Sm Sm O O O O O O Ta Sm O Sm", "tags": "1101001110111000010010110100001001100010000000110111110001011111001110111111111111212121212221121122212222212222121221221212122121211121211112221111111111111111111111", "positions_angstrom": [[3.109, 10.494, 15.652], [5.692, 7.519, 9.755], [6.332, 1.3, 5.453], [2.963, 3.447, 14.045], [5.314, 8.679, 8.66], [4.929, 1.329, 6.307], [5.776, 2.168, 11.085], [8.393, 4.824, 10.587], [9.686, 2.663, 14.198], [9.841, 3.925, 7.18], [7.03, 4.582, 11.48], [7.546, 8.469, 15.967], [1.761, 3.556, 11.546], [1.359, 10.039, 5.7], [8.41, 9.022, 7.647], [3.289, 8.158, 5.88], [5.456, 6.79, 6.676], [8.736, 6.49, 10.506], [3.045, 9.826, 7.893], [9.927, 9.384, 7.218], [4.477, 6.601, 10.272], [8.284, 3.799, 7.642], [4.349, 4.1, 11.934], [8.708, 6.825, 13.643], [10.483, 0.13, 6.345], [9.001, 8.429, 13.456], [7.74, 1.018, 6.227], [6.879, 6.454, 7.371], [4.402, 2.863, 6.387], [0.426, 1.409, 7.215], [0.153, 1.443, 11.286], [3.821, 6.833, 6.659], [3.861, 0.31, 5.616], [6.198, 3.134, 13.557], [9.154, 4.265, 14.061], [8.003, 7.577, 7.042], [0.567, 2.962, 7.606], [3.082, 6.84, 8.137], [0.389, 2.948, 10.828], [7.867, 2.301, 7.214], [8.279, 9.181, 9.239], [9.19, 0.723, 5.474], [6.716, 6.516, 8.99], [3.444, 5.372, 6.032], [4.472, 10.071, 8.666], [1.948, 3.514, 7.032], [10.191, 2.645, 15.812], [4.259, 0.076, 10.181], [2.856, 9.693, 6.262], [2.525, 9.818, 14.319], [9.688, 4.038, 11.193], [3.424, 5.804, 9.308], [6.597, 8.079, 10.95], [5.898, 3.522, 12.003], [8.104, 3.951, 9.234], [0.556, 2.949, 9.224], [3.469, 4.04, 6.982], [0.381, 5.884, 12.724], [7.447, 10.14, 7.009], [2.224, 1.326, 16.08], [3.065, 3.197, 12.411], [3.376, 1.596, 12.122], [9.888, 5.758, 13.992], [1.299, 8.508, 11.294], [3.98, 4.497, 8.487], [5.157, 0.792, 7.84], [2.117, 5.719, 10.218], [4.115, 6.941, 15.793], [4.774, 0.918, 11.477], [7.414, 4.981, 6.946], [8.189, 8.096, 10.566], [8.853, 8.817, 11.87], [7.313, 6.782, 20.345], [0.709, 2.455, 13.702], [7.51, 1.507, 20.419], [7.154, 2.633, 18.72], [1.851, 5.617, 20.598], [7.234, 6.858, 15.892], [8.938, 8.192, 20.748], [6.161, 9.067, 16.554], [0.115, 3.158, 18.674], [8.996, 2.818, 20.806], [2.036, 9.724, 24.438], [9.602, 0.868, 18.336], [2.034, 3.04, 22.912], [1.734, 4.422, 18.907], [5.533, 8.288, 22.918], [8.938, 9.524, 19.05], [3.784, 6.885, 22.432], [5.508, 2.491, 20.743], [9.035, 9.72, 24.442], [7.283, 9.407, 22.625], [2.033, 1.664, 24.384], [0.349, 8.604, 18.916], [4.204, 2.344, 18.511], [3.786, 0.374, 24.009], [2.47, 9.204, 18.95], [8.864, 2.594, 17.453], [2.034, 6.914, 24.387], [0.284, 9.407, 22.622], [0.287, 6.886, 22.431], [7.1, 10.412, 19.194], [0.284, 4.157, 22.619], [5.534, 3.04, 22.912], [7.285, 0.373, 24.01], [2.032, 4.472, 24.439], [7.282, 6.887, 22.431], [2.268, 8.117, 20.682], [3.783, 1.636, 22.428], [7.284, 5.624, 24.011], [0.286, 1.635, 22.426], [9.034, 3.039, 22.912], [3.7, 4.882, 19.114], [5.535, 4.468, 24.441], [8.826, 8.771, 16.914], [3.784, 5.624, 24.013], [7.285, 1.635, 22.428], [5.467, 3.912, 18.962], [0.285, 5.623, 24.01], [9.035, 6.91, 24.385], [0.152, 1.689, 20.144], [3.784, 4.158, 22.624], [5.517, 7.846, 20.859], [9.034, 8.289, 22.916], [8.502, 4.458, 16.907], [3.787, 9.41, 22.621], [9.034, 1.659, 24.381], [9.206, 0.281, 20.664], [2.035, 8.29, 22.915], [3.583, 1.512, 20.245], [0.285, 0.374, 24.008], [5.85, 5.352, 20.293], [3.894, 6.548, 20.378], [9.124, 5.893, 19.763], [5.534, 9.718, 24.446], [1.771, 0.424, 19.818], [9.035, 4.47, 24.439], [2.002, 2.846, 20.61], [5.363, 7.1, 17.214], [5.727, 5.032, 17.282], [0.327, 6.943, 20.236], [5.535, 1.658, 24.379], [7.285, 4.158, 22.622], [5.531, 6.909, 24.387], [3.921, 7.597, 18.62], [1.716, 2.955, 15.426], [7.828, 9.114, 14.439], [1.064, -0.08, 12.54], [2.731, 9.42, 16.849], [7.209, 7.428, 18.511], [0.168, 6.144, 15.344], [-0.037, 8.884, 13.896], [2.875, 6.985, 13.09], [5.625, 0.646, 17.676], [6.877, 4.452, 15.406], [2.149, 7.61, 15.146], [4.618, 0.55, 15.607], [8.701, 1.547, 13.726], [4.152, 10.334, 19.31], [7.25, 2.115, 16.18], [0.838, 6.099, 18.352], [2.044, 4.102, 16.8], [1.697, 6.796, 11.748], [9.278, 6.418, 17.444], [5.472, 0.028, 12.568], [6.623, 0.856, 14.226]]}, "notes_on_the_results": {"known_limit": "Where our DFT code holds a lanthanide's 4f shell in the core, it uses pslibrary's PAW files with an added f projector. That projector was set by agreement with VASP, so a repeat in VASP isn't wholly independent. "}, "run_times": ["melt and quench of 2 cells with the learned potential PET-MAD, 64 runs (166 atoms): 3,091 to 5,809 s each on 4 vCPUs (AMD EPYC, Intel Xeon).", "r²SCAN relaxation in our DFT code, 128 runs (166 atoms): 147 to 1,119 s each on 16 vCPUs (AMD EPYC, Intel Xeon).", "HSE06 single point in our DFT code, 4 runs (166 atoms): 480 to 665 s each on 16 vCPUs (AMD EPYC)."]}